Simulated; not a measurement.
{"formula": "CdReF6", "space_group": "R-3", "property": "magnetic ground state among collinear orders", "method": {"name": "r²SCAN", "program": "dft", "known_error": "On insulators without a U in our tests, it told rightly whether a magnet has a net moment or is an antiferromagnet in 124 of 135, missed measured ordered moments by 0.4 μB on average, and gave an order to 9 of 22 that really have none. Its competing phases and elements may have used any of our builds. Put on one zero, their energies agreed within 0.13 meV per atom in nine of ten, but about one magnetic run in fifty ended in another state."}, "notes": ["The moments are spins alone, and a site's is that within a sphere whose radius is about 0.4 of its atom's shortest bond. That holds only a third to three quarters of a 4d or 5d ion's spin.", "The values with spin–orbit coupling rest on a further run, with no atom moved and the spins started along c. All the others leave it out.", "With spin–orbit coupling a gap in r²SCAN is usually too narrow, so it needn't be nearer the real one than the gap without.", "The magnetic orders were compared without spin–orbit coupling, which is strong on Re, and can change which is lowest.", "The nearest spins form triangles, whose three spins can't all be opposed. So a non-collinear order, which this search leaves out, may be lower."], "caution": "Some of these results are doubtful; see the notes after them.", "structure": {"cell": {"a": 5.205, "c": 14.893}, "sites": [["Cd", "3a", 0, 0, 0], ["Re", "3b", 0, 0, 0.5], ["F", "18f", 0.0069, 0.3075, 0.5776]], "relaxed_in": "r²SCAN", "starting_structure": "a calculated one, made by putting other elements into a structure from the Materials Project or the Crystallography Open Database and relaxing it with the learned potential PET-OMat"}, "values": {"magnetic_order": "antiferromagnetic", "kind_of_order_is_decided_in_this_method": true, "net_moment_μB_per_formula_unit": 0.0, "site_moments_μB": {"Re": [1.49, -1.49], "F": [0.07, -0.07]}, "with_spin_orbit": {"sizes_of_spin_moments_μB": {"Re": 1.46}}, "without_it_on_the_same_k_points": {"sizes_of_spin_moments_μB": {"Re": 1.49}}, "list_of_orders": [{"order": "the ground state's order (spins opposed in 2/3 of the Re–Re pairs at 5.21 Å and 1/3 at 5.80 Å)", "energy_meV_per_magnetic_atom": -0.7}, {"order": "spins opposed in 2/3 of the Re–Re pairs at 5.21 Å and 2/3 at 5.80 Å", "energy_meV_per_magnetic_atom": -0.7}, {"order": "parallel spins", "energy_meV_per_magnetic_atom": 0}, {"order": "spins opposed in none of the Re–Re pairs at 5.21 Å and all at 5.80 Å", "energy_meV_per_magnetic_atom": 0.1}]}, "ground_state": {"method": "r²SCAN", "program": "dft", "energy_above_hull_meV_per_atom": 0}, "notes_on_the_results": {"notes": ["By their coarse meshes of k-points, the list's energies can be several meV off.", "The lowest orders that were compared lie within 1 meV per magnetic atom of each other, so in this method the crystal would order only below about 10 K, if at all, unless other pairs of spins couple more strongly.", "Spins are opposed in 2/3 of the Re–Re pairs at 5.21 Å and in 1/3 at 5.80 Å. The spins form alternating (101) layers, 4.3 Å apart.", "This is the lowest state found from five collinear starts. The list's distances and energies, per Re, are from rougher runs with fewer k-points, on the structure relaxed from parallel spins. With the full k-points, and relaxed only where that promised a gain, this state lies 0.7 meV per Re below parallel spins. Relaxing this order promised next to no gain, so its structure is the one to which the parallel start relaxed. The list leaves out the state without moments, which lies at +1958.", "Without a U, the gap in r²SCAN of a compound with moments on an open d shell can be several times too narrow."]}}